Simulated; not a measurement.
{"formula": "Cs5V2Cl12", "space_group": "P-1", "property": "plasma frequency and Fermi velocity", "method": {"name": "r²SCAN+U+rVV10 (U = 1 eV on V)", "program": "The DFT code and BoltzTraP2 26.3.1", "known_error": "In our tests on 28 metals, its plasma frequencies missed the measured ones by 13% in the median and were mostly too high, most of all in the magnets Fe and FeSn, at 1.7 and 2.6 times the measured."}, "notes": ["BoltzTraP2 interpolated the bands from 430 irreducible k-points. The sums over the Fermi surface are at 300 K, without spin–orbit coupling. The plasma frequency is Drude's, unscreened. All electrons are taken to have one mean free path λ, which isn't calculated. Correlations that make electrons heavier are left out.", "These figures depend on the U, and this method can leave a real Mott insulator metallic.", "These are the figures of the magnetic order that is given, and can change much with that order.", "The remaining notes are on the crystal's structure and ground state.", "r²SCAN+U+rVV10 can choose the wrong magnetic order, or give one to a crystal that really has none."], "caution": "Some of these results are doubtful; see the notes after them.", "structure": {"cell": {"a": 7.087, "b": 8.777, "c": 12.151, "alpha": 83.83, "beta": 81.89, "gamma": 69.4}, "sites": [["Cs", "1a", 0, 0, 0], ["Cs", "2i", 0.1696, 0.1896, 0.4523], ["Cs", "2i", 0.4723, 0.4485, 0.6947], ["V", "2i", 0.1267, 0.447, 0.1289], ["Cl", "2i", 0.0523, 0.7265, 0.8107], ["Cl", "2i", 0.0251, 0.5691, 0.3043], ["Cl", "2i", 0.1825, 0.3499, 0.9411], ["Cl", "2i", 0.2947, 0.6218, 0.067], ["Cl", "2i", 0.4184, 0.2488, 0.18], ["Cl", "2i", 0.3468, 0.789, 0.5183]], "relaxed_in": "r²SCAN+U+rVV10 (U = 1 eV on V)", "starting_structure": "a calculated one from the Alexandria database"}, "values": {"plasma_frequency_eV": 0.18, "rms_fermi_velocity_1e5_m_per_s": 0.41, "resistivity_times_mean_free_path_1e-16_ohm_m2": 709, "lowest_plasma_frequency_eV": 0.03, "highest_plasma_frequency_eV": 0.29, "resistivity_times_mean_free_path_along_best_axis_1e-16_ohm_m2": 300, "resistivity_times_mean_free_path_along_worst_axis_1e-16_ohm_m2": null, "spin_polarisation_of_current_percent": 100}, "ground_state": {"method": "r²SCAN+U+rVV10", "program": "dft", "energy_above_hull_meV_per_atom": 108, "magnetic_order": "ferromagnetic", "kind_of_order_is_decided_in_this_method": false}, "notes_on_the_results": {"notes": ["The plasma frequency is 0.29 eV at 8° from a, 0.11 at 9° from the normal to the ac plane and 0.03 normal to the ab plane, with a root mean square of 0.18.", "The resistivity times λ is 300 × 10⁻¹⁶ Ω m² at 10° from a, 1200 at 10° from the normal to the ac plane and 13000 normal to the ab plane, with a harmonic mean of 709. A product of over 999 isn't given as a value, since it is only rough, and the k-mesh's noise can make it far too low.", "The mean plasma frequency is 0.18 eV for the majority spin and 0.00 eV for the minority spin, which add in squares. In these sums the two spins have 0.27 and 0.00 states per eV and atom. With one relaxation time, the current's spin polarisation is 100%, in favour of the majority spin.", "A plasma frequency under 0.2 eV may be mostly the k-mesh's noise.", "The remaining notes are on the crystal's structure and ground state.", "The crystal's relaxation moved far from the starting structure.", "The magnetic order is undecided, since the lowest states are too close to rank with confidence.", "The crystal comes out as a metal with its U, which suits insulators: a U favours moments, and an order of charges or orbitals that would open a gap can be missed."]}, "run_times": {"this_property": ["r²SCAN+U+rVV10 single point with band energies, 5 runs (19 atoms, 160 k-points, spin-polarised): from 2.0 min (bands at 62 k-points) to 5.4 min (bands at 320 k-points) on 16 vCPUs (Intel Xeon), summing to 18 min.", "BoltzTraP2, band interpolation and Boltzmann transport, 3 runs (19 atoms, 3 bands): from 2 s (62 irreducible k-points) to 3 s (182 irreducible k-points) on 4 vCPUs (AMD EPYC), summing to 7 s.", "Together these used 4.9 vCPU-hours."]}}